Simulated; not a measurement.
{"formula": "RbZnO", "space_group": "Immm", "property": "refractive index and optical absorption", "method": {"name": "r²SCAN+rVV10 by independent particles, moved to HSE06's gap, without excitons, local fields, phonons or spin–orbit coupling", "program": "dft", "known_error": "In our tests on 54 crystals with direct gaps over 1.2 eV, it missed the refractive index measured below the gap by 3% on average, while Abbe numbers were about a quarter too high, and absorption near the edge was often only half the measured."}, "notes": ["The onsets share the error of HSE06's gap. In our tests on 31 oxides and halides of Zn, Cd, Ga, In, Ge, Sn or Sb, HSE06's gap was nearly always narrower than the measured one, by 0.55 eV on average.", "Coordinates of k are in the reciprocal axes of the conventional cell.", "The remaining notes are on the crystal's structure and ground state.", "The gap of an oxide of Zn, Cd, In or tetravalent Sn in r²SCAN+rVV10 is often half the real one."], "structure": {"cell": {"a": 4.966, "b": 5.357, "c": 10.984}, "sites": [["Rb", "4i", 0, 0, 0.2893], ["Zn", "4e", 0.2361, 0, 0], ["O", "4j", 0.5, 0, 0.1304]], "relaxed_in": "r²SCAN+rVV10", "starting_structure": "a calculated one from the Open Quantum Materials Database"}, "values": {"refractive_index_at_long_wavelengths": 1.87, "electronic_permittivity": 3.48, "refractive_index_at_589_nm": 1.92, "refractive_index_at_589_nm_by_polarisation": {"along a": 2.06, "along b": 1.88, "along c": 1.9}, "birefringence_at_long_wavelengths": 0.115, "birefringence_at_589_nm": 0.181, "abbe_number": null, "onset_of_direct_absorption_at_1_per_μm_eV": 1.86, "onset_above_band_gap_eV": 0.0, "onset_of_direct_absorption_at_10_per_μm_eV": 3.53, "direct_absorption_at_589_nm_per_μm": 4.7, "efficiency_of_an_ideal_solar_cell_0.5_μm_thick_by_direct_absorption_percent": 25.2}, "ground_state": {"method": "r²SCAN+rVV10", "program": "dft", "energy_above_hull_meV_per_atom": 53, "magnetic_order": "none"}, "notes_on_the_results": {"notes": ["Every transition is moved up by 0.66 eV, which makes the least direct gap 1.86 eV, as in HSE06. That is also its band gap.", "The transition across r²SCAN+rVV10's least direct gap, at the zone-boundary point k = (0.5, 0.5, 0), is weak: its Kane energy 2|p|²/m is 0.37 eV, as a mean over polarisations (0.10 along a, 1.0 along b and 0.00 along c). The first transition at that point whose mean Kane energy is 1 eV or more lies 2.81 eV higher.", "Some polarisation reaches 1 per μm at 1.86 eV, and at 3.08 eV all of them do, a spread of 1.22 eV. By axis, it is first reached at 3.06 eV along a, 1.86 eV along b and 3.08 eV along c.", "Up to 9 eV, the mean ε₂, smoothed by 0.1 eV, has 6 peaks, of which the lowest in energy and the most prominent are 0.92 at 2.0 eV, 2.7 at 3.8 eV, 3.4 at 5.5 eV and 2.4 at 7.9 eV.", "Light of 589 nm lies above the direct gap, so the index there is the real part of a complex one, which we haven't tested and which can change fast with the wavelength. The mean index doesn't rise from 656 nm to 486, where it is 2.17 and 1.91, so it has no Abbe number.", "Sunlight (AM1.5G) offers 18.0 mA/cm² above the band gap of 1.86 eV, of which a film 500 nm thick on a mirror, with no reflection at its front, absorbs 17.6. With only the radiative loss of a perfect absorber with that gap, a film's efficiency would be 25.2%.", "The remaining notes are on the crystal's structure and ground state.", "The crystal's relaxation began in space group C2/m with 6 atoms in the primitive cell, and ended within 0.03 Å of the higher symmetry of space group Immm."]}, "run_times": {"this_property": ["HSE06 single point with band energies (6 atoms, 135 k-points, bands at 6 k-points): 16 s on 16 vCPUs (Intel Xeon).", "r²SCAN+rVV10 single point with independent-particle optics (6 atoms, 120 k-points, 60-point k-mesh for the optics, 55 bands, k·p interpolation between the k-points): 28 s on 4 vCPUs (Intel Xeon).", "r²SCAN+rVV10 single point with independent-particle optics (6 atoms, 120 k-points, 1 k-point for the optics, 10 empty bands): 19 s on 4 vCPUs (Intel Xeon).", "Together these used 7.4 vCPU-minutes."]}}